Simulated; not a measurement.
{"formula": "La2Ir4Ge3As", "space_group": "P-4m2", "property": "electric field gradients and quadrupole couplings", "method": {"name": "r²SCAN", "program": "dft", "known_error": "These runs use's own PAW data, which differ from the ground state's."}, "notes": ["The gradients are for atoms at rest. Vzz is the tensor's principal value of largest size. A coupling is the size of eQVzz/h, for the isotope's tabulated quadrupole moment Q (Stone, IAEA, INDC(NDS)-0833, 2021). A site's number counts its element's sites in the structure's order.", "Spin–orbit coupling is left out, which can move the gradients at and beside Ir. In our tests it moved some heavy elements' by next to nothing, and Bi's in Bi₂Se₃ by over half."], "caution": "Some of these results are doubtful; see the notes after them.", "structure": {"cell": {"a": 4.322, "c": 10.023}, "sites": [["La", "2g", 0, 0.5, 0.2575], ["Ir", "1a", 0, 0, 0], ["Ir", "1b", 0.5, 0.5, 0], ["Ir", "2g", 0, 0.5, 0.6216], ["Ge", "1c", 0.5, 0.5, 0.5], ["Ge", "2g", 0, 0.5, 0.87], ["As", "1d", 0, 0, 0.5]], "relaxed_in": "r²SCAN", "starting_structure": "a calculated one from the Alexandria database"}, "values": {"sites": {"La": {"Vzz_1e21_V_per_m2": -3.02, "asymmetry": 0.95, "isotope": "139La", "quadrupole_coupling_size_MHz": 15.0, "highest_NQR_line_MHz": 2.91}, "Ir1": {"Vzz_1e21_V_per_m2": 3.05, "asymmetry": 0.0, "Vzz_axis": "along c", "isotope": "191Ir", "quadrupole_coupling_size_MHz": 60.3, "highest_NQR_line_MHz": 30.1}, "Ir2": {"Vzz_1e21_V_per_m2": 2.94, "asymmetry": 0.0, "Vzz_axis": "along c", "isotope": "191Ir", "quadrupole_coupling_size_MHz": 58.0, "highest_NQR_line_MHz": 29.0}, "Ir3": {"Vzz_1e21_V_per_m2": 8.14, "asymmetry": 0.8, "Vzz_axis": "at right angles to c", "isotope": "191Ir", "quadrupole_coupling_size_MHz": 161, "highest_NQR_line_MHz": 88.4}, "Ge1": {"Vzz_1e21_V_per_m2": -7.97, "asymmetry": 0.0, "isotope": "73Ge", "quadrupole_coupling_size_MHz": 37.8, "highest_NQR_line_MHz": 6.3}, "Ge2": {"Vzz_1e21_V_per_m2": -4.48, "asymmetry": 0.01, "isotope": "73Ge", "quadrupole_coupling_size_MHz": 21.2, "highest_NQR_line_MHz": 3.54}, "As": {"Vzz_1e21_V_per_m2": -6.14, "asymmetry": 0.0, "isotope": "75As", "quadrupole_coupling_size_MHz": 46.2, "highest_NQR_line_MHz": 23.1}}}, "ground_state": {"method": "r²SCAN", "program": "dft", "energy_above_hull_meV_per_atom": 0, "magnetic_order": "none"}, "notes_on_the_results": {"notes": ["By Löwdin's projections in the DFT code, Ir1's d orbitals hold 8.08 electrons, and dxy + dx²−y² − (dxz + dyz)/2 − dz² is −0.23, with z along the axis of Vzz; Ir2's d orbitals hold 8.07 electrons, and dxy + dx²−y² − (dxz + dyz)/2 − dz² is −0.22, with z along the axis of Vzz; Ir3's d orbitals hold 8.09 electrons, and dxy + dx²−y² − (dxz + dyz)/2 − dz² is +0.06, with z along the axis of Vzz. These counts move charge from anions to cations, so they compare only between sites with like neighbours, and to about 0.03 electron. A positive imbalance makes Vzz more positive, but uneven p orbitals, which aren't counted, often outweigh it.", "The gradient at Ir1, Ir2 and Ir3 is less sure than the known error says.", "At La, Ge1, Ge2 and As, a coarser mesh of k-points may change the gradient by up to a quarter, or by 0.04 × 10²¹ V/m² where it is small.", "Where the asymmetry is near 1, Vzz's sign and axis say little."]}, "run_times": {"this_property": ["r²SCAN single point with electric field gradients (10 atoms, 2,250 k-points): 4.0 min on 4 vCPUs (Intel Xeon).", "r²SCAN single point with electric field gradients on a coarser k-mesh as a check (10 atoms, 968 k-points): 37 s on 4 vCPUs (Intel Xeon).", "r²SCAN single point (10 atoms, 486 k-points): 45 s on 4 vCPUs (AMD EPYC).", "Together these used 22 vCPU-minutes."]}}